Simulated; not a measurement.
{"formula": "Ni2O(BO3)", "space_group": "Pnma", "property": "band gap and magnetic moments under pressure", "method": {"name": "r²SCAN+U (U = 2.4 eV on Ni), from cells of slightly less and more volume with the shape and atoms relaxed, at 0 K", "program": "dft", "known_error": "In our tests of r²SCAN on nine mostly stiff crystals without moments, the gap's dE/d ln V was on average 1.0 eV from the measured one and its dE/dP 7 meV per GPa, though a soft crystal's error per GPa can be many times that, and those tests say nothing of a magnet's slopes."}, "notes": ["The remaining notes are on the crystal's structure and ground state.", "In our tests on oxides of divalent Mn or Ni, the gap in r²SCAN with a U was mostly too narrow, by up to 1.8 eV.", "r²SCAN+U can choose the wrong magnetic order, or give one to a crystal that really has none."], "caution": "Some of these results are doubtful; see the notes after them.", "values": {"gap_slope_with_pressure_meV_per_GPa": -0.3, "gap_slope_with_log_volume_eV": 0.05, "least_direct_gap_slope_with_log_volume_eV": -0.19, "log_moment_slope_with_log_volume": 0.53, "hydrostatic_bulk_modulus_GPa": 168}, "structure": {"cell": {"a": 9.103, "b": 3.056, "c": 9.162}, "sites": [["Ni", "4c", 0.1116, 0.25, 0.1951], ["Ni", "4c", 0.1217, 0.25, 0.5631], ["B", "4c", 0.1581, 0.25, 0.8735], ["O", "4c", 0.0125, 0.25, 0.3877], ["O", "4c", 0.0108, 0.25, 0.8706], ["O", "4c", 0.2355, 0.25, 0.004], ["O", "4c", 0.2367, 0.25, 0.7434]], "relaxed_in": "r²SCAN+U (U = 2.4 eV on Ni)", "starting_structure": "a calculated one from the Alexandria database"}, "ground_state": {"method": "r²SCAN+U", "program": "dft", "energy_above_hull_meV_per_atom": 10, "band_gap_eV": 0.51, "magnetic_order": "antiferromagnetic"}, "notes_on_the_results": {"notes": ["With 2% less and more volume (steps of 0.02 in ln V), and the shape and atoms relaxed, in the same magnetic order, the pressure changes by +3.52 and −3.19 GPa, which is a bulk modulus of 168 GPa. Each 1% of volume changes a by 0.28%, b by 0.47% and c by 0.26%.", "The r²SCAN+U gap changes by −2 meV when squeezed and by 0 meV when stretched, so dE/d ln V is 0.05 eV and dE/dP is −0.3 meV per GPa. The two sides differ, so that slope is rough.", "The least direct gap changes by +2 meV when squeezed and by −5 meV when stretched, so its dE/d ln V is −0.19 eV and its dE/dP is 1.1 meV per GPa. The two sides differ, so that slope is rough.", "The integral of the spin density's size, which is 0.50 μB per atom, changes by −1.05% when squeezed and by +1.07% when stretched, so d ln m/d ln V is 0.53.", "A slope of under 1 eV in the volume is within the method's error, so even its sign is unsure.", "The remaining notes are on the crystal's structure and ground state.", "The pattern of the opposed spins is in doubt, since the order that was lowest in rougher runs seems to lack a change of structure by which the ground state gained.", "In its magnetic order, a distortion strains the crystal by up to 2.0% and shifts atoms by up to 0.08 Å, which is averaged out in the structure that is given."]}, "run_times": {"this_property": ["r²SCAN+U relaxation in a fixed cell, 7 runs (56 atoms, 72 k-points, spin-polarised): from 67 s (2 steps) to 2.8 min (6 steps) on 16 vCPUs (AMD EPYC), summing to 14 min.", "r²SCAN+U single point with band energies, 3 runs (56 atoms, 72 k-points, bands at 32 k-points, spin-polarised): 56 to 83 s each on 16 vCPUs (AMD EPYC), summing to 3.3 min.", "Together these used 4.6 vCPU-hours."]}}